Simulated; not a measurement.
{"formula": "Ti6Bi2As", "space_group": "P-62m", "property": "optical response and colour of a metal", "method": {"name": "r²SCAN", "program": "dft", "known_error": "In our tests on 21 metals, its reflectance near 633 nm missed the measured one by 4 percentage points in the median, but by 19 to 28 in copper, TiN and AuAl₂, and in an earlier test by 38 in VN."}, "notes": ["The spectrum is that of independent particles, without local fields or spin–orbit coupling. The free electrons' damping isn't calculated, but taken as 0.1 eV. The transitions between bands are smeared by 0.1 eV, and their lifetimes, which would smooth peaks and dips, are left out.", "A reflectance is a flat surface's at normal incidence, and the colour is that of its mirror reflection in daylight. They and ε are means over polarisations. The film is free-standing and has that mean ε, and the sunlight is AM1.5G. The sphere is far smaller than the wavelength, and a value for a range is a mean over photon energy.", "The lowest plasmon is taken as the first energy at which ε₁ rises through zero with an ε₂ under 2, or under 5 if that zero is sharp. The strongest peak of energy loss can lie far higher. Over 8 eV ε₁ often grazes zero, so the plasmon can be many eV wide, and another zero could have counted. Its energy hasn't been tested against measurement."], "structure": {"cell": {"a": 7.265, "c": 3.674}, "sites": [["Ti", "3f", 0.2388, 0, 0], ["Ti", "3g", 0.6308, 0, 0.5], ["Bi", "2c", "1/3", "2/3", 0], ["As", "1b", 0, 0, 0.5]], "relaxed_in": "r²SCAN", "starting_structure": "a calculated one from the Alexandria database"}, "values": {"unscreened_plasma_energy_of_free_electrons_eV": 1.79, "least_unscreened_plasma_energy_over_polarisations_eV": 1.52, "polarisation_of_plasmon_and_onset": "along c", "lowest_plasmon_eV": 17.82, "interband_onset_eV": null, "reflectance_percent": {"450 nm": 46, "550 nm": 47, "633 nm": 56, "650 nm": 57}, "permittivity_at_633_nm": {"ε1": -2.7, "ε2": 17}, "interband_ε2": {"0.5 eV": 59, "0.75 eV": 40, "1 eV": 34, "1.25 eV": 36, "1.5 eV": 36, "2 eV": 16, "3 eV": 14, "5 eV": 11}, "plasmonic_quality_−ε1/ε2_at_633_nm": 0.16, "colour_CIELAB": {"L*": 75, "a*": 4, "b*": 3, "C*": 5}, "sunlight_absorbed_by_an_opaque_piece_percent": 44, "daylight_through_a_10_nm_film_percent": 29, "width_of_hyperbolic_range_eV": 0.0, "absorption_of_a_small_sphere_in_water_um2_per_um3": {"400 to 700 nm": 16, "700 to 1350 nm": 4.0}, "mean_interband_ε2_from_800_to_2500_nm": 39}, "ground_state": {"method": "r²SCAN", "program": "dft", "energy_above_hull_meV_per_atom": 30, "magnetic_order": "none"}, "notes_on_the_results": {"notes": ["The free electrons' plasma energy is 1.79 eV (1.5 across c and 2.2 along c). The plasmon is given for light polarised along c, where the crystal conducts best. That polarisation's ε₁ first rises through zero at 0.39 eV, but with an ε₂ of 61 that is too damped to count as a plasmon. The lowest zero that is sharp, or has little loss, is the plasmon at 17.82 eV.", "Up to 8 eV, the mean ε₂ of the transitions between bands has a local peak of 12 at 5.8 eV. For light polarised along c, the ε₂ of the transitions between bands is already over 1 at 0.3 eV, the lowest energy that is looked at, so no onset is given. A clear window, in which it stays under 1 just above the plasmon, is looked for only where the plasmon lies under 5 eV.", "At 633 nm, by axis, ε is −5.5 + 16i across c and 2.7 + 20i along c. Depending on the polarisation, it reflects 58% across c and 51% along c, a contrast of 6 points by the unrounded values.", "Between 0.5 and 5 eV, a small sphere of it in water absorbs with its most prominent peak at 3.68 eV, where its cross-section for each volume is 47 μm² per μm³ and ε is −0.26 + 6.7i for the polarisation that absorbs most. The sphere's plasmon needs ε₁ near −3.5 and a small ε₂.", "From 1.49 eV to 2.17 eV, ε₁ is negative for one polarisation and positive for another, and that is the widest of several such stretches. But to count as hyperbolic it has to be larger in size than ε₂ in both, and no such range is 0.05 eV wide. Within that stretch it comes nearest at 2.04 eV, where ε is −3.6 + 14i across c and 3.1 + 20i along c."]}, "run_times": {"this_property": ["r²SCAN single point with independent-particle optics (9 atoms, 432 k-points, 139 bands, k·p interpolation between the k-points): 95 s on 4 vCPUs (AMD EPYC)."]}}